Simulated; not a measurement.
{"material": "amorphous Ge₃₁Sb₁₆As₁₁Se₄₂", "nominal_atomic_percent": {"As": 11.0, "Ge": 31.0, "Sb": 16.0, "Se": 42.0}, "how_its_cells_were_made": "A learned potential (a NEP) cooled 6 melts of about 100 atoms (starting temperature 1200 K) at 0.7 K/ps, under 0.3 GPa, and another, PET-MAD, annealed them. VASP, in r²SCAN+rVV10 without spin, then relaxed each glass's atoms and volume at 0 K. The melts were cooled under a load, which was chosen to bring six trial glasses near their measured densities. So fast a quench leaves more disorder than a real glass has, and the composition may really crystallise or unmix.", "cell": "Number 5 of 6. One cell's values scatter about the glass's.", "atoms_in_the_cell": {"As": 11, "Ge": 30, "Sb": 15, "Se": 41}, "structure": {"method": "A learned potential's quench, last relaxed in r²SCAN+rVV10 by our DFT code.", "cubic_cell_side_angstrom": 13.883, "positions_angstrom": {"As": [[6.78, 1.75, 1.44], [8.89, 7.04, 8.75], [10.52, 7.73, 4.92], [2.58, 9.91, 11.76], [11.75, 4.51, 6.11], [3.57, 12.17, 6.32], [7.77, 8.98, 7.71], [13.13, 1.81, 4.83], [12.95, 10.35, 11.39], [10.83, 9.64, 12.17], [4.44, 10.83, 8.22]], "Ge": [[12.0, 10.67, 1.41], [1.37, 11.64, 2.82], [13.59, 10.09, 6.75], [12.21, 13.76, 6.18], [1.65, 2.14, 5.0], [7.86, 9.31, 3.16], [7.25, 3.4, 4.21], [2.33, 10.73, 9.42], [0.87, 3.27, 8.2], [2.34, 7.49, 11.27], [9.58, 13.01, 9.89], [4.29, 10.4, 4.81], [5.0, 5.57, 12.73], [12.7, 2.27, 11.46], [13.36, 6.17, 6.95], [7.98, 4.45, 6.37], [6.88, 12.3, 11.84], [12.74, 6.59, 9.32], [8.08, 6.06, 0.13], [6.93, 1.24, 7.52], [12.0, 12.56, 11.69], [12.9, 8.09, 5.49], [12.27, 3.26, 8.09], [6.24, 1.65, 12.89], [9.9, 6.07, 6.7], [5.84, 12.59, 9.41], [10.03, 3.6, 13.78], [4.65, 6.9, 3.34], [13.54, 3.43, 1.51], [6.33, 7.56, 6.27]], "Sb": [[11.41, 10.85, 8.12], [13.59, 7.26, 1.57], [9.88, 2.65, 3.8], [9.19, 12.63, 3.54], [9.36, 0.94, 1.5], [0.97, 12.15, 5.57], [1.92, 0.28, 10.99], [5.49, 13.28, 1.67], [12.89, 0.95, 2.37], [9.57, 9.99, 5.99], [6.08, 9.32, 1.1], [1.75, 0.19, 1.73], [10.92, 8.48, 9.68], [1.87, 4.67, 4.06], [5.96, 7.4, 10.93]], "Se": [[2.0, 3.73, 1.55], [1.7, 5.32, 7.25], [2.85, 6.41, 13.33], [0.26, 6.37, 11.22], [5.99, 5.33, 1.01], [13.85, 0.21, 12.74], [0.66, 8.27, 3.78], [6.2, 1.42, 5.28], [3.41, 10.36, 2.6], [8.8, 4.99, 12.06], [0.8, 12.63, 9.23], [7.36, 11.65, 0.9], [7.14, 6.99, 4.07], [6.58, 10.83, 4.68], [12.63, 5.19, 2.88], [11.24, 8.41, 1.46], [5.08, 3.38, 11.65], [0.39, 10.59, 0.81], [4.03, 8.15, 5.76], [4.57, 13.77, 13.1], [5.08, 0.97, 9.02], [8.12, 0.66, 11.63], [7.95, 8.34, 13.38], [12.62, 4.08, 13.27], [11.92, 0.98, 8.46], [6.05, 5.52, 7.42], [11.48, 4.54, 9.94], [2.33, 1.7, 7.26], [1.22, 2.88, 10.64], [7.77, 12.84, 7.85], [11.7, 11.67, 3.56], [4.98, 9.74, 11.74], [9.69, 5.34, 1.67], [8.41, 2.94, 8.22], [1.21, 8.97, 8.23], [4.44, 4.62, 4.15], [9.82, 0.54, 5.44], [3.14, 0.66, 3.86], [3.83, 6.8, 9.58], [8.78, 10.85, 10.74], [10.68, 11.97, 13.79]]}}, "density": {"method": "The volume that VASP's r²SCAN+rVV10 gave after the learned potential's quench.", "known_error": "It was about 4% under the measured density in 32 chalcogenide glasses and films.", "g_per_cm3": 5.01}, "thermal_conductivity": {"method": "Calculated by the harmonic theory of Allen and Feldman, in r²SCAN+rVV10 without spin, by our plane-wave PAW DFT code. That relaxed the cell's atoms again at its volume, to 0.003 eV/Å, and found its force constants by perturbation theory, at 300 eV and Γ. They were interpolated to 4×4×4 wavevectors, with the long-ranged forces of the Born charges. A mode's diffusivity sums its couplings to the others by the heat flux, and we gave that sum's delta function a Gaussian's standard deviation of 0.42 meV, which is four spacings of the lower half of the modes. The modes have Bose–Einstein statistics, and the structure is frozen at every temperature. Anharmonicity, the long free paths of sound waves, any electrons' heat and a film's interfaces are left out.", "known_error": "It usually reads low, and it failed its check on changes. For about 35 chalcogenide glasses and films at room temperature, it gave a median of about 0.75 of the measured value, and 0.6 to 1.15 for eight in ten. Most bulk selenides read about 0.7, as did Ge₂Sb₂Te₅, the best-measured film, while one laboratory's films and two Te-rich glasses mostly read high. It followed the changes among bulk Ge–Ga–Se glasses, but among like tellurides it did worse than assuming none. Other temperatures are unchecked, and many such glasses soften or crystallise below 600 K.", "at_300_k_w_per_m_k": 0.171, "along_x_y_and_z_at_300_k_w_per_m_k": [0.171, 0.181, 0.163], "by_temperature_w_per_m_k": {"100 K": 0.155, "150 K": 0.164, "200 K": 0.168, "250 K": 0.17, "300 K": 0.171, "400 K": 0.173, "500 K": 0.173, "600 K": 0.173}}, "dielectric_response": {"method": "Perturbation theory in r²SCAN+rVV10 by our DFT code, on one shifted k-point, with the ions' part from the harmonic modes at Γ. One soft mode can dominate that part in a cell.", "known_error": "These weren't checked against measurements, and defect levels in a quenched cell's gap can inflate them. In 99 chalcogenide cells the electronic constant was a median 6% above that of a method in VASP, and the static one 9%. In this cell, the program warned that the k-points may be too few for this response.", "electronic_dielectric_constant": 12.4, "static_dielectric_constant": 19.9, "mean_born_charges_e": {"As": -0.44, "Ge": 2.03, "Sb": 1.48, "Se": -1.9}}, "run_times": ["r²SCAN+rVV10 relaxation, perturbation theory with a field and Allen–Feldman sums in our DFT code (97 atoms): 996 s on 16 vCPUs (AMD EPYC)."]}